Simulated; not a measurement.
{"material": "amorphous Y₀.₆In₀.₄O₁.₅ on 4H-SiC", "family": "amorphous insulators on GaN and silicon carbide", "design": {"channel": "4H-SiC", "host": "Y", "guest": "In", "share": 0.4, "nitrogen": 0}, "what": "one cell of amorphous Y₀.₆In₀.₄O₁.₅", "formula": "In17Y25O63", "method": "Quenched from the melt with the learned potential PET-MAD, which also gave the vibrations, and relaxed with its cell in r²SCAN (our DFT code). The gap with vibrations is from one snapshot, so its difference from the gap at rest is noisy. A gap is at Γ. It passes over one filled level for every 20 anions, and up to as many empty ones that are spread over fewer than ten atoms. The optical permittivity is from r²SCAN in VASP.", "check_against_measurements": {"summary": "Barriers for holes were compared with 18 photoemission values from three groups, mostly of simple oxides on GaN. A change of insulator within one group's values was 0.63 eV off, against 1.03 eV for predicting no change, but among the metal oxides alone it was hardly better than predicting no change. Barriers for electrons failed the same check (1.6 eV off, no better than no change), and oxynitrides, the interface's own dipole and the other properties are unchecked.", "properties": {"barrier for holes": {"bar": "missed, with an error in a change of 0.63 eV, where 0.5 was allowed and predicting no change gives 1.03", "least_change_taken_as_resolved": "0.65 eV"}}, "failed": {"barrier for electrons": "an error in a change of 1.63 eV, against a bar of 0.50 and 1.60 for predicting no change"}}, "known_limit": "Against 12 measured cases on GaN and SiC, ten of this method's conduction edges were within about 0.8 eV, as often high as low. MgO's was about 3 eV too low, and that of an oxide of Al and Ti 1.5 eV too high. So a change in the barrier for electrons between insulators was no better than predicting none.", "caveats": ["By our own rule, a cell is partly crystallised if its cations' strongest Bragg peak is over half a perfect crystal's. Glassy ones have 0.15 to 0.4 of it, and some lie between.", "The hybrid's gaps of these glasses can miss those of real films by about 2 eV either way. Silica's is 9.9 eV against a measured 8.9 (Afanas'ev and Stesmans, 2000), and MgO's barriers on GaN are 2.3 eV for holes and 0.1 for electrons, against a measured 1.2 and 2.8 (Supardan and colleagues, 2019)."], "quench_ps": 14.1, "partly_crystallised": false, "density_g_cm3": 5.696, "optical_permittivity_zz": 3.969, "gap_ev": {"r2scan": 2.67, "hse06": 3.632, "dielectric_dependent_pbe0": 4.381, "dielectric_dependent_pbe0_with_vibrations": 4.212}, "cations": {"In": {"anions_around": 5.294, "median_bond_angstrom": 2.159}, "Y": {"anions_around": 6.44, "median_bond_angstrom": 2.305}}, "largest_force_left_ev_angstrom": 0.036, "structure_from_learned_potential": {"lattice_angstrom": [[11.473, 0.0, 0.0], [0.0, 11.473, 0.0], [0.0, 0.0, 11.473]], "sites_fractional": [["O", 0.3311, 0.3526, 0.5941], ["Y", 0.957, 0.0675, 0.8471], ["O", 0.1296, 0.4735, 0.1963], ["O", 0.159, 0.4094, 0.8326], ["O", 0.8586, 0.2208, 0.7872], ["O", 0.7394, 0.7166, 0.3234], ["In", 0.2136, 0.2336, 0.8978], ["In", 0.0449, 0.381, 0.338], ["Y", 0.8739, 0.9067, 0.5698], ["In", 0.3399, 0.7348, 0.241], ["In", 0.0346, 0.5906, 0.1008], ["In", 0.1316, 0.6899, 0.5215], ["Y", 0.5867, 0.5215, 0.7546], ["O", 0.6236, 0.3499, 0.626], ["O", 0.2799, 0.5936, 0.5648], ["O", 0.9727, 0.7662, 0.466], ["In", 0.0915, 0.1562, 0.1488], ["O", 0.5873, 0.9054, 0.9278], ["O", 0.9996, 0.0169, 0.662], ["Y", 0.8334, 0.1018, 0.344], ["O", 0.286, 0.7143, 0.0723], ["O", 0.6658, 0.4728, 0.1147], ["Y", 0.2085, 0.8925, 0.0401], ["In", 0.5471, 0.5616, 0.2189], ["O", 0.8271, 0.2159, 0.5219], ["O", 0.0503, 0.5372, 0.4466], ["O", 0.1026, 0.1816, 0.7567], ["O", 0.4981, 0.1324, 0.9713], ["O", 0.7006, 0.2587, 0.3142], ["Y", 0.8911, 0.5777, 0.672], ["Y", 0.2738, 0.2209, 0.4512], ["In", 0.9843, 0.2135, 0.6158], ["O", 0.0597, 0.9045, 0.9176], ["Y", 0.9101, 0.8775, 0.0789], ["O", 0.5033, 0.6027, 0.6052], ["O", 0.785, 0.5648, 0.5225], ["O", 0.9686, 0.3979, 0.6744], ["O", 0.7046, 0.2448, 0.037], ["In", 0.4514, 0.2712, 0.6988], ["O", 0.4059, 0.3414, 0.3726], ["Y", 0.7307, 0.3899, 0.4595], ["O", 0.6829, 0.7973, 0.6283], ["Y", 0.457, 0.0127, 0.8296], ["Y", 0.3512, 0.9363, 0.4192], ["O", 0.9501, 0.2316, 0.2425], ["Y", 0.1955, 0.0112, 0.6814], ["O", 0.7506, 0.0038, 0.6939], ["In", 0.0659, 0.7536, 0.8067], ["O", 0.0296, 0.209, 0.9805], ["O", 0.524, 0.7403, 0.1698], ["In", 0.7207, 0.1916, 0.6788], ["O", 0.5528, 0.1215, 0.6893], ["O", 0.3437, 0.8891, 0.9119], ["Y", 0.4693, 0.7496, 0.9732], ["O", 0.0765, 0.6107, 0.6872], ["O", 0.188, 0.8126, 0.6727], ["O", 0.9679, 0.0002, 0.4172], ["O", 0.442, 0.2492, 0.1723], ["O", 0.6224, 0.6659, 0.8797], ["O", 0.3731, 0.5712, 0.3081], ["In", 0.5326, 0.2007, 0.3197], ["O", 0.9125, 0.4641, 0.036], ["O", 0.3263, 0.1457, 0.7736], ["O", 0.3261, 0.9287, 0.2172], ["O", 0.5887, 0.5081, 0.3909], ["O", 0.3846, 0.6359, 0.8307], ["Y", 0.591, 0.9617, 0.5721], ["Y", 0.7386, 0.8338, 0.825], ["Y", 0.1546, 0.4409, 0.6394], ["Y", 0.6723, 0.0606, 0.0385], ["O", 0.9015, 0.773, 0.7266], ["O", 0.5149, 0.8325, 0.4219], ["In", 0.361, 0.7246, 0.6751], ["Y", 0.2756, 0.5274, 0.943], ["O", 0.4896, 0.3845, 0.8359], ["In", 0.8961, 0.6276, 0.3643], ["O", 0.2347, 0.0927, 0.0388], ["In", 0.4135, 0.4933, 0.4769], ["O", 0.8428, 0.739, 0.977], ["O", 0.8205, 0.9802, 0.9432], ["O", 0.2241, 0.0451, 0.5056], ["In", 0.3972, 0.079, 0.1199], ["Y", 0.8077, 0.3438, 0.1592], ["O", 0.7867, 0.9771, 0.1869], ["Y", 0.6343, 0.6821, 0.4857], ["O", 0.7204, 0.9738, 0.4342], ["O", 0.1052, 0.6359, 0.9428], ["O", 0.2146, 0.7919, 0.3804], ["O", 0.0635, 0.9681, 0.169], ["O", 0.4325, 0.5045, 0.0801], ["O", 0.1011, 0.2957, 0.4986], ["Y", 0.5234, 0.3298, 0.0159], ["O", 0.2984, 0.3426, 0.0123], ["O", 0.4141, 0.901, 0.6486], ["O", 0.5572, 0.0399, 0.2036], ["Y", 0.7602, 0.5777, 0.9822], ["Y", 0.3101, 0.3961, 0.2032], ["In", 0.0548, 0.8731, 0.3286], ["O", 0.1936, 0.2478, 0.2738], ["O", 0.984, 0.7272, 0.2125], ["O", 0.4492, 0.0995, 0.4411], ["Y", 0.6414, 0.8749, 0.276], ["O", 0.7857, 0.498, 0.8118], ["O", 0.8673, 0.4502, 0.3173], ["Y", 0.9619, 0.3643, 0.866]]}, "structure_after_r2scan": {"lattice_angstrom": [[11.741, 0.088, 0.001], [0.088, 11.264, -0.05], [0.001, -0.05, 11.424]], "sites_fractional": [["O", 0.3312, 0.3502, 0.5966], ["Y", 0.9543, 0.0709, 0.8473], ["O", 0.13, 0.4732, 0.1911], ["O", 0.1543, 0.4175, 0.8407], ["O", 0.8573, 0.2257, 0.7859], ["O", 0.7377, 0.7134, 0.3252], ["In", 0.2109, 0.2351, 0.9024], ["In", 0.0449, 0.3787, 0.3359], ["Y", 0.8738, 0.9102, 0.5683], ["In", 0.3447, 0.7385, 0.2411], ["In", 0.0282, 0.5888, 0.1005], ["In", 0.1327, 0.6876, 0.5196], ["Y", 0.6003, 0.5151, 0.7466], ["O", 0.6296, 0.35, 0.6212], ["O", 0.2783, 0.5901, 0.5666], ["O", 0.9735, 0.7654, 0.4691], ["In", 0.0912, 0.154, 0.1498], ["O", 0.5881, 0.9043, 0.9224], ["O", 0.9985, 0.0219, 0.6596], ["Y", 0.8313, 0.1008, 0.3411], ["O", 0.2934, 0.7118, 0.0725], ["O", 0.6666, 0.4729, 0.1147], ["Y", 0.2066, 0.8867, 0.0368], ["In", 0.5472, 0.5599, 0.2204], ["O", 0.8279, 0.2143, 0.52], ["O", 0.047, 0.5372, 0.4434], ["O", 0.1001, 0.1875, 0.7601], ["O", 0.4963, 0.1315, 0.9698], ["O", 0.6978, 0.2555, 0.3098], ["Y", 0.8953, 0.5792, 0.6665], ["Y", 0.2742, 0.22, 0.4502], ["In", 0.9845, 0.2146, 0.6112], ["O", 0.0637, 0.9133, 0.9111], ["Y", 0.9103, 0.8795, 0.0771], ["O", 0.5018, 0.6016, 0.6067], ["O", 0.7833, 0.5627, 0.5235], ["O", 0.973, 0.3988, 0.6726], ["O", 0.7014, 0.2429, 0.0354], ["In", 0.4485, 0.2691, 0.702], ["O", 0.403, 0.3403, 0.3729], ["Y", 0.7321, 0.3871, 0.4552], ["O", 0.681, 0.7941, 0.6313], ["Y", 0.4561, 0.0108, 0.827], ["Y", 0.352, 0.9312, 0.4314], ["O", 0.9495, 0.2287, 0.2423], ["Y", 0.1912, 0.0151, 0.6868], ["O", 0.7507, 0.0045, 0.6926], ["In", 0.0648, 0.7578, 0.8035], ["O", 0.0268, 0.2094, 0.9826], ["O", 0.5268, 0.741, 0.169], ["In", 0.7215, 0.1929, 0.6792], ["O", 0.5545, 0.1217, 0.6908], ["O", 0.3487, 0.8931, 0.9203], ["Y", 0.473, 0.7475, 0.9734], ["O", 0.0769, 0.6116, 0.6865], ["O", 0.1899, 0.8148, 0.6743], ["O", 0.9656, 0.0004, 0.4148], ["O", 0.4393, 0.2477, 0.1721], ["O", 0.6212, 0.6612, 0.8782], ["O", 0.3755, 0.5738, 0.3103], ["In", 0.5315, 0.198, 0.3183], ["O", 0.9096, 0.4644, 0.0352], ["O", 0.3236, 0.1457, 0.7749], ["O", 0.3268, 0.9295, 0.2229], ["O", 0.5873, 0.504, 0.3922], ["O", 0.3781, 0.6388, 0.8359], ["Y", 0.5921, 0.9611, 0.5712], ["Y", 0.7389, 0.8334, 0.8229], ["Y", 0.1572, 0.4376, 0.6467], ["Y", 0.6688, 0.0574, 0.0357], ["O", 0.9023, 0.7779, 0.7259], ["O", 0.5189, 0.8317, 0.4221], ["In", 0.3596, 0.7216, 0.677], ["Y", 0.2724, 0.5376, 0.9518], ["O", 0.5037, 0.3825, 0.8331], ["In", 0.8943, 0.6281, 0.3646], ["O", 0.2331, 0.0923, 0.0414], ["In", 0.4142, 0.4928, 0.4787], ["O", 0.8392, 0.7394, 0.9781], ["O", 0.8201, 0.9816, 0.9412], ["O", 0.226, 0.0462, 0.5112], ["In", 0.3962, 0.0745, 0.1167], ["Y", 0.8065, 0.3411, 0.1557], ["O", 0.7849, 0.9754, 0.1851], ["Y", 0.6327, 0.6798, 0.4863], ["O", 0.72, 0.9741, 0.4339], ["O", 0.1063, 0.6572, 0.9545], ["O", 0.2131, 0.7923, 0.3814], ["O", 0.065, 0.9627, 0.1671], ["O", 0.4341, 0.5036, 0.0834], ["O", 0.1047, 0.2959, 0.4998], ["Y", 0.5223, 0.3304, 0.016], ["O", 0.3021, 0.3463, 0.0094], ["O", 0.4142, 0.8991, 0.6446], ["O", 0.5565, 0.0372, 0.1996], ["Y", 0.757, 0.5774, 0.9812], ["Y", 0.3099, 0.3968, 0.2032], ["In", 0.0552, 0.8707, 0.3286], ["O", 0.1914, 0.2495, 0.2738], ["O", 0.977, 0.7275, 0.214], ["O", 0.4494, 0.0963, 0.4415], ["Y", 0.6417, 0.8739, 0.2754], ["O", 0.7931, 0.5024, 0.8079], ["O", 0.8676, 0.4475, 0.3151], ["Y", 0.9635, 0.3658, 0.8648]]}, "run_times": ["r²SCAN and HSE06 on the channel's crystal in our DFT code (8 atoms): 8 s on 16 vCPUs (Intel Xeon).", "melt, quench and vibrations of the glass with PET-MAD, 6 runs (105 atoms): 2,393 to 2,905 s each on 4 vCPUs (AMD EPYC).", "r²SCAN relaxation of the glass in our DFT code, 6 runs (105 atoms): 129 to 949 s each on 16 vCPUs (AMD EPYC, Intel Xeon).", "levels of the glass in our DFT code, once with HSE06 and twice with dielectric-dependent PBE0, 6 runs (105 atoms): 216 to 539 s each on 16 vCPUs (AMD EPYC, Intel Xeon).", "melt and quench of the insulator on the channel with PET-MAD, 10 runs (280 atoms): 913 to 1,660 s each on 16 vCPUs (AMD EPYC, Intel Xeon).", "r²SCAN relaxation of the stack in our DFT code, 10 runs (376 atoms): 301 to 794 s each on 16 vCPUs (Intel Xeon)."]}